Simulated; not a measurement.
{"formula": "K2BeSnS4", "space_group": "I-4", "property": "relaxed structure and formation energy", "method": {"name": "r²SCAN+rVV10", "program": "dft"}, "notes": ["A learned potential took the relaxation's first steps, and DFT finished it. No distortion of lower symmetry was looked for, except any that an order of spins or orbitals brings, so the crystal may be unstable against one.", "The values with spin–orbit coupling rest on a further run, with no atom moved. All the others leave it out.", "The hull is built from a list of measured and predicted phases of these elements, in the same method. Most of those were relaxed by a learned potential and then loosely by DFT, which in a few left the potential's cell as it was.", "A label such as K1 counts that element's sites, in the structure's order.", "The formation energy is relative to bcc K, hcp Be, grey Sn and orthorhombic S₈.", "Our list of phases has no other structure of this formula, so none was compared.", "The gap in r²SCAN+rVV10 is typically 20 to 30% too narrow, by our tests."], "structure": {"cell": {"a": 6.884, "c": 8.227}, "sites": [["K", "2a", 0, 0, 0], ["K", "2c", 0, 0.5, 0.25], ["Be", "2b", 0, 0, 0.5], ["Sn", "2d", 0, 0.5, 0.75], ["S", "8g", 0.1538, 0.2351, 0.6081]], "relaxed_in": "r²SCAN+rVV10", "before_relaxation": {"source": "a calculated one from the Alexandria database", "space_group": "I-4", "cell": {"a": 6.913, "c": 8.609}, "sites": [["K", "2a", 0, 0, 0], ["K", "2c", 0, 0.5, 0.25], ["Be", "2b", 0, 0, 0.5], ["Sn", "2d", 0, 0.5, 0.75], ["S", "8g", 0.1503, 0.2342, 0.6079]]}}, "values": {"formation_energy_eV_per_atom": -1.108, "energy_above_hull_meV_per_atom": 28, "cohesive_energy_eV_per_atom": 3.8, "band_gap_eV": 2.87, "gap_is_direct": true, "least_direct_gap_eV": 2.87, "density_g_per_cm3": 2.85, "volume_Å3_per_atom": 24.37, "magnetic_order": "none", "formation_energy_with_spin_orbit_eV_per_atom": -1.106, "band_gap_with_spin_orbit_eV": 2.87, "least_direct_gap_with_spin_orbit_eV": 2.87, "dimensions_of_bonding": 3, "is_polar": false, "nearest_neighbours_Å": {"Be–S": 2.13, "Sn–S": 2.41, "K–S": 3.11}, "neighbours": {"K1": "8 S (4 at 3.13 and 4 at 3.76 Å)", "K2": "8 S (4 at 3.11 and 4 at 3.62 Å)", "Be": "4 S at 2.13 Å [BeS₄, with angles of 100 and 131°]", "Sn": "4 S at 2.41 Å [SnS₄ tetrahedron, angles 104 to 122°]", "S": "1 Be at 2.13 Å, 1 Sn at 2.41 Å and 4 K (2 at 3.11 to 3.13 and 2 at 3.62 to 3.76 Å)"}, "lowest_mixture_of_other_formulas": [{"formula": "K2SnS3", "space_group": "P-1", "share_of_atoms": 0.75, "formation_energy_eV_per_atom": -1.102, "structure_is_from": "the Materials Project"}, {"formula": "BeS", "space_group": "F-43m", "share_of_atoms": 0.25, "formation_energy_eV_per_atom": -1.237, "structure_is_from": "the Materials Project"}], "energy_above_that_mixture_meV_per_atom": 28}, "notes_on_the_results": {"notes": ["Through its 4 S, Be shares corners with 4 Sn. Through its 4 S, Sn shares corners with 4 Be. That count leaves out K.", "No moments survive from a start with parallel spins.", "The band gap is direct, at Γ."], "on_the_method": {"known_error": "On compounds with a large volume per atom in our tests, it missed measured formation enthalpies by 0.06 eV per atom and volumes by 1.7% on average. Its competing phases and elements may have used any of our builds. Put on one zero, their energies agreed within 0.13 meV per atom in nine of ten, but about one magnetic run in fifty ended in another state."}}, "run_times": {"relaxation_and_ground_state": ["The learned potential PET-MAD, first guess at the structure, which DFT may not use (8 atoms): 12 s on 4 vCPUs (AMD EPYC).", "r²SCAN+rVV10 single point, 3 runs (8 atoms): from 4 s (3×3×3 k-mesh) to 20 s (192 k-points) on 4 vCPUs (Intel Xeon), summing to 33 s.", "r²SCAN+rVV10 relaxation (8 atoms, 4×4×4 k-mesh, 6 steps): 15 s on 4 vCPUs (Intel Xeon).", "r²SCAN+rVV10 single point with band energies, 2 runs (8 atoms, 4×4×4 k-mesh): 7 s (bands at 3 k-points) and 19 s (bands at 54 k-points) on 4 vCPUs (Intel Xeon).", "r²SCAN+rVV10+SOC single point with band energies (8 atoms, 3×3×3 k-mesh, bands at 9 k-points): 11 s on 4 vCPUs (Intel Xeon).", "Together these used 6.5 vCPU-minutes."]}}